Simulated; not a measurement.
{"formula": "CaSnF6", "space_group": "Fm-3m", "property": "point defect", "of": {"defect": "F vacancy"}, "method": {"name": "DD-RSH-CAM supercell at one k-point, with the atoms held where r²SCAN left them after a search in PBEsol, and corrected for its size", "program": "VASP 6.6.1, with our DFT code for the band gap and the permittivities, and pydefect 0.10.1 for the correction", "known_error": "Seven anion vacancies' levels were 0.2 eV from measured ones on average."}, "notes": ["Charges from +1 to −1 were calculated, in a supercell of 48 atoms whose images lie 10.3 Å apart. There, at one mean-value k-point, away from Γ, VASP relaxed seven defect structures with PBEsol, and then, with r²SCAN, the best at each charge that the defect held. A relaxation stops, often at its first step in the second functional, once it is predicted to gain under 4 meV more in the first or 8 meV in the second, and that gain is counted. One that runs out of steps may have up to 50 meV left. The size correction (after Kumagai and Oba) uses a static permittivity of 4.4.", "VASP then ran DD-RSH-CAM on three of the defect's structures and on the perfect cell, with the atoms held. Those are the states that were stable in r²SCAN or might become so, and the hybrid hasn't tested any other charge. The valence-band top is the perfect cell's highest level, moved by r²SCAN's step from its k-point to the true top, and the gap of 13.5 eV is DD-RSH-CAM's by our DFT code. These values leave out spin–orbit coupling, which hardly changes the ground state's gap. DD-RSH-CAM's share of exact exchange falls from 100% at short range to 55% at long range, which is the inverse of the crystal's electronic permittivity, and is half way between at 0.4 Å.", "In our tests on seven alkali halides, DD-RSH-CAM's gap was within 0.45 eV of the measured one in five, and 0.8 and 1.3 eV too wide in the two fluorides. So this gap may be too wide, and levels may lie nearer one edge or both than is given.", "The remaining notes are on the crystal's structure and ground state.", "The gap of a halide in r²SCAN is typically 25 to 35% too narrow, by our tests."], "caution": "Some of these results are doubtful; see the notes after them.", "structure": {"cell": {"a": 8.427}, "sites": [["Ca", "4a", 0, 0, 0], ["Sn", "4b", 0.5, 0.5, 0.5], ["F", "24e", 0.2664, 0, 0]], "relaxed_in": "r²SCAN", "starting_structure": "a calculated one from the Materials Project"}, "values": {"host_band_gap_eV": 13.49, "stable_charges": [1, 0, -1], "transition_levels": [{"charges": "+1/0", "above_valence_band_eV": 9.13, "below_conduction_band_eV": 4.36}, {"charges": "0/-1", "above_valence_band_eV": 10.37, "below_conduction_band_eV": 3.12}]}, "ground_state": {"method": "r²SCAN", "program": "our DFT code", "energy_above_hull_meV_per_atom": 0, "magnetic_order": "none"}, "notes_on_the_results": {"notes": ["As the Fermi level rises through the gap, the defect's charge goes from +1 to 0, then −1. (+1/0) lies 9.13 eV above the valence-band top and 4.36 eV below the conduction-band bottom. (0/−1) lies 10.37 eV above the valence-band top and 3.12 eV below the conduction-band bottom.", "Counting from the valence-band top, the study from r²SCAN's energies, in HSE06's gap of 8.1 eV, has (+1/0) at 5.14 eV; (0/−1) at 6.23 eV. That puts (+1/0) 2.96 eV and (0/−1) 1.86 eV below HSE06's conduction-band bottom.", "At a charge of +1, its nearest Sn (at first 1.97 Å away) moves about 0.15 Å outwards, and its nearest Ca (at first 2.25 Å away) moves about 0.1 Å outwards. At a charge of 0, with one unpaired electron and 64% of the atoms' spin on one Sn, its nearest Sn (at first 1.97 Å away) moves about 0.15 Å inwards, and its nearest Ca (at first 2.25 Å away) moves about 0.15 Å outwards. At a charge of −1, its nearest Sn (at first 1.97 Å away) moves about 0.5 Å inwards, and its nearest Ca (at first 2.25 Å away) moves about 0.05 Å outwards.", "At a charge of −1, DD-RSH-CAM leaves a force of 1.6 eV/Å, net of any in the perfect cell, on an atom, so that state might gain up to some tenths of an eV by relaxing.", "Another form of this crystal is 2 meV per atom lower, so this one may be unstable to a distortion that this supercell can't hold."]}, "run_times": {"this_property": ["Our DFT code, r²SCAN DFPT permittivity and Born charges with their ground state (8 atoms, 4×4×4 k-mesh, further k-points of its own for the field's response): 10 s on 4 vCPUs (AMD EPYC).", "Our DFT code, RPA@r²SCAN dielectric matrix at one q-point with its ground state (8 atoms, 4 k-points, 1,343 empty bands, 150 eV screening cutoff): 15 s on 16 vCPUs (AMD EPYC).", "Our DFT code, DD-RSH-CAM single point (8 atoms, 4×4×4 k-mesh): 17 s on 16 vCPUs (AMD EPYC).", "Our DFT code, HSE06 single point (8 atoms, 4×4×4 k-mesh): 12 s on 16 vCPUs (AMD EPYC).", "Our DFT code, r²SCAN single point with band energies (8 atoms, 5×5×5 k-mesh, bands at 4 k-points): 5 s on 4 vCPUs (AMD EPYC).", "Our DFT code, r²SCAN DFPT Γ-point phonons, permittivity and Born charges with their ground state (8 atoms, 4×4×4 k-mesh, further k-points of its own for the field's response): 27 s on 4 vCPUs (AMD EPYC).", "pydefect, finite-size charge corrections, 8 runs: 1 to 3 s each on 4 vCPUs, summing to 17 s.", "Its runs, timed or not, include those on the perfect crystal, and the semilocal search for the defect's structures."]}}